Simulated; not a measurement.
{"formula": "Y3RhIr2ZnSn2", "space_group": "Amm2", "property": "band gap", "method": {"name": "HSE06, without phonons or spin–orbit coupling", "program": "dft", "known_error": "In our tests HSE06 closed several narrow gaps, of up to 0.3 eV, and an optical one of 0.75 eV. A zero can also be false where the real crystal has a lower symmetry."}, "values": {"band_gap_eV": 0.0, "band_gap_with_spin_orbit_eV": null}, "structure": {"cell": {"a": 3.858, "b": 12.779, "c": 7.437}, "sites": [["Y", "2a", 0, 0, 0], ["Y", "4d", 0, 0.2, 0.3738], ["Rh", "2a", 0, 0, 0.5753], ["Ir", "4e", 0.5, 0.1673, 0.0767], ["Zn", "2b", 0.5, 0, 0.319], ["Sn", "4e", 0.5, 0.1264, 0.7073]], "relaxed_in": "r²SCAN", "starting_structure": "a calculated one from the Open Quantum Materials Database"}, "ground_state": {"method": "r²SCAN", "program": "dft", "energy_above_hull_meV_per_atom": 34, "band_gap_eV": 0.0, "band_gap_with_spin_orbit_eV": 0.0, "magnetic_order": "none"}, "notes_on_the_results": {"notes": ["HSE06 with spin–orbit coupling wasn't run, since so plain a metal would have no gap with it either."]}, "run_times": {"this_property": ["HSE06 single point with band energies (9 atoms, 105 k-points, bands at 12 k-points): 40 s on 16 vCPUs (AMD EPYC)."]}}